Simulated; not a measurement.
{"series": "The Al vacancy on PtAl2 (fluorite)", "what_changes": "the face", "about": "These values are gathered from the members' own records, and the series may have further members that aren't given here. A pair of members is compared in the methods that have both. The methods disagree on it if two put it in opposite orders, each by more than any stated margin, and it's otherwise too close to tell if one is within that margin. Signs are counted likewise. A percentage is null where the mean size is within the margin. Agreement between methods doesn't show that they're right.", "quantities": [{"quantity": "its migration barrier in the easiest direction, in eV", "methods_and_checks": ["Plane-wave DFT, on the structures of each member's meta-GGA, which began from a learned potential's search. PBEsol and RPBE are single points. A migration barrier is the highest saddle of the lowest route found on which the defect advances without end, over the lowest form that has the same atoms, which needn't lie on that route. The faces are bare and relaxed, and are ideal cuts unless a note says otherwise. A plane's energy here is the mean of an ideal cut's two sides, so a single face of another plane can be lower. This method missed its lab check. The main method differed from 11 measured barriers of a metal's own adatom, on faces of Al, Cu, Ir, Rh and W, by 22% on average (9 too high), and gave no value for 1 more. Our limit for passing is 20%. Vacancies, formation energies and compounds' faces are unchecked."], "members": [{"member": "(110)", "note": "Its cell has 60 sites. In r²SCAN the Al adatom on (110) forms for under 0.15 eV, so in equilibrium this face wouldn't stay as it was cut. In r²SCAN the Pt adatom on (110) forms for under 0.15 eV, so in equilibrium this face wouldn't stay as it was cut.", "r²SCAN": 0.78, "PBEsol": 0.74, "RPBE": 0.69}, {"member": "(111)", "note": "Its cell has 81 sites.", "r²SCAN": 1.04, "PBEsol": 0.94, "RPBE": 0.89}], "agreement": {"margin": 0.05, "all methods": {"on_each_member's_sign": {"agree": 2, "disagree": 0}, "on_each_pair's_order": {"agree": 1, "disagree": 0}}, "PBEsol against r²SCAN": {"on_each_member's_sign": {"agree": 2, "disagree": 0}, "on_each_pair's_order": {"agree": 1, "disagree": 0}, "mean_difference": -0.07, "mean_absolute_difference_as_percent_of_the_mean_size": 7.7, "mean_absolute_difference_in_changes_between_members_as_percent_of_their_mean_size": 23.1}, "RPBE against r²SCAN": {"on_each_member's_sign": {"agree": 2, "disagree": 0}, "on_each_pair's_order": {"agree": 1, "disagree": 0}, "mean_difference": -0.12, "mean_absolute_difference_as_percent_of_the_mean_size": 13.2, "mean_absolute_difference_in_changes_between_members_as_percent_of_their_mean_size": 23.1}}}, {"quantity": "its activation energy in the easiest direction, with its effective formation from the bulk at the exact composition, in eV", "methods_and_checks": ["Plane-wave DFT, on the structures of each member's meta-GGA, which began from a learned potential's search. PBEsol and RPBE are single points. A migration barrier is the highest saddle of the lowest route found on which the defect advances without end, over the lowest form that has the same atoms, which needn't lie on that route. The faces are bare and relaxed, and are ideal cuts unless a note says otherwise. A plane's energy here is the mean of an ideal cut's two sides, so a single face of another plane can be lower. This method missed its lab check. The main method differed from 11 measured barriers of a metal's own adatom, on faces of Al, Cu, Ir, Rh and W, by 22% on average (9 too high), and gave no value for 1 more. Our limit for passing is 20%. Vacancies, formation energies and compounds' faces are unchecked."], "members": [{"member": "(110)", "note": "Its cell has 60 sites. In r²SCAN the Al adatom on (110) forms for under 0.15 eV, so in equilibrium this face wouldn't stay as it was cut. In r²SCAN the Pt adatom on (110) forms for under 0.15 eV, so in equilibrium this face wouldn't stay as it was cut.", "r²SCAN": 1.83, "PBEsol": 1.9, "RPBE": 1.51}, {"member": "(111)", "note": "Its cell has 81 sites.", "r²SCAN": 2.13, "PBEsol": 2.12, "RPBE": 1.74}], "agreement": {"margin": 0.05, "all methods": {"on_each_member's_sign": {"agree": 2, "disagree": 0}, "on_each_pair's_order": {"agree": 1, "disagree": 0}}, "PBEsol against r²SCAN": {"on_each_member's_sign": {"agree": 2, "disagree": 0}, "on_each_pair's_order": {"agree": 1, "disagree": 0}, "mean_difference": 0.03, "mean_absolute_difference_as_percent_of_the_mean_size": 2.0, "mean_absolute_difference_in_changes_between_members_as_percent_of_their_mean_size": 26.7}, "RPBE against r²SCAN": {"on_each_member's_sign": {"agree": 2, "disagree": 0}, "on_each_pair's_order": {"agree": 1, "disagree": 0}, "mean_difference": -0.355, "mean_absolute_difference_as_percent_of_the_mean_size": 17.9, "mean_absolute_difference_in_changes_between_members_as_percent_of_their_mean_size": 23.3}}}]}